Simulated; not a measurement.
{"formula": "CaFe12B6", "space_group": "R-3m", "property": "orbital make-up of the electronic states", "method": {"name": "r²SCAN, with Löwdin's projections of the states", "program": "our DFT code", "known_error": "In our tests on 61 crystals, our DFT code and VASP agreed within 0.05 eV on a centre and 1 point on a share nine times in ten, but another choice of orbitals often changes a share by 10 to 60% of itself, and typically moves a centre by 0.1 eV, or by 0.3 for an early metal's d and 0.7 for a metal's p."}, "notes": ["Our DFT code projects the states on free atoms' orbitals, made orthogonal by Löwdin's method, and our own script averages over energy, so counts and shares are approximate.", "A shell's centre is the mean energy of the middle 80% of its filled states, over all its element's atoms, and its marks are the means around their 10% and 90% points. Its count includes its share of the bonds, so a formally empty shell has one too.", "Energies are from the Fermi level, and states are counted down to −12 eV, or −17 for B 2p. A shell may have gaps between its marks, so its centre is a mean and needn't be a level. Weight in a distant band can pull a mark far out, and the centre too.", "Densities of states are of both spins, and are converged to about 5%, except beside narrow peaks and in dips. Those at the Fermi level are averaged over about 0.1 eV, so beside a steep edge they take in its tail.", "The rest of the states lies in shells that aren't named, such as most elements' outer s, or in no orbital, as between the atoms. Most metals' empty p shells aren't projected on, so their neighbours' counts and shares take in part of that weight.", "The empty d shell of Ca is projected on for the shares, and not for the counts.", "The d shell of Ca is wide enough to take in part of the neighbours' states, so its weight at the Fermi level can be too high.", "The remaining notes are on the crystal's structure and ground state.", "r²SCAN puts the magnetic metals Cr, Fe and Co too low in energy beside many of their compounds, so one that has been made can seem unstable, most of all where that element is among its competing phases.", "r²SCAN can give a metal moments that are too large, or that the real one lacks, and can choose the wrong order."], "values": {"filled_shells": {"Fe 3d": {"electrons_per_atom": 6.7, "centre_eV": -2.91, "lower_mark_eV": -5.3, "upper_mark_eV": -1.0}, "B 2p": {"electrons_per_atom": 2.8, "centre_eV": -4.14, "lower_mark_eV": -6.6, "upper_mark_eV": -1.6}}, "states_at_the_fermi_level_per_eV_per_atom": 0.51, "mean_states_per_eV_per_atom_in_ranges_from_the_fermi_level": {"−1.5 to 0 eV": 0.66, "−0.3 to 0 eV": 0.46, "0 to 0.3 eV": 0.51, "0 to 1.5 eV": 0.74}, "shares_at_the_fermi_level_percent": {"Fe 3d": 75, "B 2p": 13, "Ca 3d": 3, "the rest": 9}, "states_at_the_fermi_level_per_eV_per_atom_of_its_element": {"Ca 3d": 0.27, "Fe 3d": 0.61, "B 2p": 0.21}}, "structure": {"cell": {"a": 9.671, "c": 7.417}, "sites": [["Ca", "3a", 0, 0, 0], ["Fe", "18g", 0.3739, 0, 0.5], ["Fe", "18h", 0.0892, 0.9108, 0.3599], ["B", "18h", 0.1529, 0.8471, 0.611]], "relaxed_in": "r²SCAN", "starting_structure": "a guess, made by putting other elements into another crystal's structure, and relaxing or resizing it with learned potentials"}, "ground_state": {"method": "r²SCAN", "program": "our DFT code", "energy_above_hull_meV_per_atom": 92, "magnetic_order": "ferromagnetic"}, "notes_on_the_results": {"notes": ["Within 1.5 eV of the Fermi level the density of states, per eV and atom and averaged over about 0.1 eV, is highest (1.08) at −1.30 eV. Within 1.5 eV of the Fermi level it is lowest (0.41) at −0.40 eV."]}, "run_times": {"this_property": ["Our DFT code, r²SCAN single point with density of states, 2 runs (19 atoms, 7×7×7 k-mesh, 12×12×12 k-mesh for the density of states, spin-polarised): 64 s to 2.4 min each on 16 vCPUs.", "Of these, the runs added for the analysis of the shells (methods run: r²SCAN) used 38 vCPU-minutes.", "Of these, the runs added for the analysis of the Fermi level (methods run: r²SCAN) used 17 vCPU-minutes.", "A calculation may also rest on runs that weren't added for it."]}}